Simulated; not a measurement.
{"formula": "La2NiCu3Ga4", "space_group": "P-4m2", "property": "optical response and colour of a metal", "method": {"name": "r²SCAN", "program": "dft", "known_error": "In our tests on 21 metals, its reflectance near 633 nm missed the measured one by 4 percentage points in the median, but by 19 to 28 in copper, TiN and AuAl₂, and in an earlier test by 38 in VN."}, "notes": ["The spectrum is that of independent particles, without local fields or spin–orbit coupling. The free electrons' damping isn't calculated, but taken as 0.1 eV. The transitions between bands are smeared by 0.1 eV, and their lifetimes, which would smooth peaks and dips, are left out.", "A reflectance is a flat surface's at normal incidence, and the colour is that of its mirror reflection in daylight. They and ε are means over polarisations. The film is free-standing and has that mean ε, and the sunlight is AM1.5G. The sphere is far smaller than the wavelength, and a value for a range is a mean over photon energy.", "r²SCAN puts the filled d bands of Cu too high, so any transitions from them begin too low, in a true metal by some tenths of an eV. r²SCAN misplaces the f levels of La, so the transitions from or to them are unreliable.", "The lowest plasmon is taken as the first energy at which ε₁ rises through zero with an ε₂ under 2, or under 5 if that zero is sharp. The strongest peak of energy loss can lie far higher. Over 8 eV ε₁ often grazes zero, so the plasmon can be many eV wide, and another zero could have counted. Its energy hasn't been tested against measurement."], "structure": {"cell": {"a": 4.268, "c": 9.937}, "sites": [["La", "2g", 0, 0.5, 0.2449], ["Ni", "1a", 0, 0, 0], ["Cu", "1b", 0.5, 0.5, 0], ["Cu", "2g", 0, 0.5, 0.6314], ["Ga", "1c", 0.5, 0.5, 0.5], ["Ga", "1d", 0, 0, 0.5], ["Ga", "2g", 0, 0.5, 0.8818]], "relaxed_in": "r²SCAN", "starting_structure": "a calculated one from the Alexandria database"}, "values": {"unscreened_plasma_energy_of_free_electrons_eV": 4.42, "least_unscreened_plasma_energy_over_polarisations_eV": 3.61, "polarisation_of_plasmon_and_onset": "across c", "lowest_plasmon_eV": 13.31, "interband_onset_eV": null, "reflectance_percent": {"450 nm": 50, "550 nm": 56, "633 nm": 56, "650 nm": 57}, "permittivity_at_633_nm": {"ε1": -4.9, "ε2": 15}, "interband_ε2": {"0.5 eV": 86, "0.75 eV": 46, "1 eV": 29, "1.25 eV": 24, "1.5 eV": 18, "2 eV": 15, "3 eV": 7.8, "5 eV": 7.9}, "plasmonic_quality_−ε1/ε2_at_633_nm": 0.32, "colour_CIELAB": {"L*": 79, "a*": 0, "b*": 5, "C*": 5}, "sunlight_absorbed_by_an_opaque_piece_percent": 37, "daylight_through_a_10_nm_film_percent": 32, "width_of_hyperbolic_range_eV": 0.0, "absorption_of_a_small_sphere_in_water_um2_per_um3": {"400 to 700 nm": 23, "700 to 1350 nm": 5.6}, "mean_interband_ε2_from_800_to_2500_nm": 36}, "ground_state": {"method": "r²SCAN", "program": "dft", "energy_above_hull_meV_per_atom": 28, "magnetic_order": "none"}, "notes_on_the_results": {"notes": ["The free electrons' plasma energy is 4.42 eV (4.8 across c and 3.6 along c). The plasmon is given for light polarised across c, where the crystal conducts best. That polarisation's ε₁ first rises through zero at 3.32 eV, but with an ε₂ of 6.4 that is too damped to count as a plasmon. The lowest zero that is sharp, or has little loss, is the plasmon at 13.31 eV.", "Up to 8 eV, the mean ε₂ of the transitions between bands has a local peak of 10 at 4.2 eV. For light polarised across c, the ε₂ of the transitions between bands is already over 1 at 0.3 eV, the lowest energy that is looked at, so no onset is given. A clear window, in which it stays under 1 just above the plasmon, is looked for only where the plasmon lies under 5 eV.", "At 633 nm, depending on the polarisation, it reflects 59% across c and 51% along c, a contrast of 7 points by the unrounded values.", "Between 0.5 and 5 eV, a small sphere of it in water absorbs with its most prominent peak at 3.16 eV, where its cross-section for each volume is 42 μm² per μm³ and ε is −1.8 + 6.4i for the polarisation that absorbs most. By 5 eV that cross-section has risen further, to 65. The sphere's plasmon needs ε₁ near −3.5 and a small ε₂.", "From 2.42 eV to 3.32 eV, ε₁ is negative for one polarisation and positive for another, and that is the widest of several such stretches. But to count as hyperbolic it has to be larger in size than ε₂ in both, and no such range is 0.05 eV wide. Within that stretch it comes nearest at 3.08 eV, where ε is −2.7 + 6.7i across c and 2.0 + 9.7i along c."]}, "run_times": {"this_property": ["r²SCAN single point with independent-particle optics (10 atoms, 294 k-points, 147-point k-mesh for the optics, 161 bands, k·p interpolation between the k-points): 2.0 min on 4 vCPUs (AMD EPYC)."]}}